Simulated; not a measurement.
{"formula": "K2ScCrSe4", "space_group": "P2/m", "property": "electric field gradients and quadrupole couplings", "method": {"name": "r²SCAN+rVV10", "program": "dft", "known_error": "In our tests on 74 crystals, none a known magnet or with a U, 83 quadrupole couplings lay typically 10% from the measured ones, but small ones can be far off, and in four salts with nearly degenerate d orbitals Fe's Mössbauer splittings were mostly 1.6 to 3 times too large."}, "notes": ["The gradients are for atoms at rest. Vzz is the tensor's principal value of largest size. A coupling is the size of eQVzz/h, for the isotope's tabulated quadrupole moment Q (Stone, IAEA, INDC(NDS)-0833, 2021). A site's number counts its element's sites in the structure's order.", "The gradients are those of the magnetic state, whose order, uneven filling of the orbitals or slight distortion can give a site a gradient or an asymmetry that the structure's symmetry forbids. Where it makes a site's atoms differ, the largest is given. An NQR line leaves out the hyperfine field of that order, which would split it.", "The remaining notes are on the crystal's structure and ground state.", "Without a U, the gap in r²SCAN+rVV10 of a compound with moments on an open d shell can be several times too narrow.", "r²SCAN+rVV10 can choose the wrong magnetic order, or give one to a crystal that really has none."], "caution": "Some of these results are doubtful; see the notes after them.", "structure": {"cell": {"a": 6.728, "b": 3.896, "c": 7.798, "beta": 106.9}, "sites": [["K", "1a", 0, 0, 0], ["K", "1e", 0.5, 0.5, 0], ["Sc", "1f", 0, 0.5, 0.5], ["Cr", "1g", 0.5, 0, 0.5], ["Se", "2m", 0.2424, 0, 0.6943], ["Se", "2n", 0.2828, 0.5, 0.3132]], "relaxed_in": "r²SCAN+rVV10", "starting_structure": "a calculated one from the Alexandria database"}, "values": {"sites": {"K1": {"Vzz_1e21_V_per_m2": -2.11, "asymmetry": 0.15, "isotope": "39K", "quadrupole_coupling_size_MHz": 3.07, "highest_NQR_line_MHz": 1.54}, "K2": {"Vzz_1e21_V_per_m2": -2.68, "asymmetry": 0.22, "isotope": "39K", "quadrupole_coupling_size_MHz": 3.91, "highest_NQR_line_MHz": 1.97}, "Sc": {"Vzz_1e21_V_per_m2": 0.7, "asymmetry": 0.96, "Vzz_axis": "along c", "isotope": "45Sc", "quadrupole_coupling_size_MHz": 3.7, "highest_NQR_line_MHz": 0.715}, "Cr": {"Vzz_1e21_V_per_m2": 0.57, "asymmetry": 0.2, "isotope": "53Cr", "quadrupole_coupling_size_MHz": 2.08, "highest_NQR_line_MHz": 1.05}, "Se1": {"Vzz_1e21_V_per_m2": 10.9, "asymmetry": 0.03}, "Se2": {"Vzz_1e21_V_per_m2": -11.6, "asymmetry": 0.36}}}, "ground_state": {"method": "r²SCAN+rVV10", "program": "dft", "energy_above_hull_meV_per_atom": 24, "magnetic_order": "antiferromagnetic"}, "notes_on_the_results": {"notes": ["Where the asymmetry is near 1, Vzz's sign and axis say little."]}, "run_times": {"this_property": ["r²SCAN+rVV10 single point with electric field gradients (16 atoms, 100 k-points, spin-polarised): 31 s on 16 vCPUs (Intel Xeon)."]}}